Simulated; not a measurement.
{"formula": "MgSeO3", "space_group": "Pnma", "property": "point defect", "of": {"defect": "interstitial O"}, "method": {"name": "HSE06 supercell at one k-point, with the atoms held where r²SCAN left them after a search in PBEsol, and corrected for its size", "program": "VASP 6.6.1, with our DFT code for the band gap and the permittivities, and pydefect 0.10.1 for the correction", "known_error": "This sort of defect wasn't checked systematically, but donors' levels deeper than 0.1 eV were 0.3 eV from measured ones on average, and anion vacancies' 0.5 eV; it binds localised holes less deeply than our study in r²SCAN, by up to 2 eV in the widest gaps."}, "notes": ["Charges from +2 to −2 were calculated, in a supercell of 80 atoms whose images lie 10.0 Å apart. There, at one mean-value k-point, away from Γ, VASP relaxed 16 defect structures with PBEsol, and then, with r²SCAN, the best at each charge that the defect held. A relaxation stops, often at its first step in the second functional, once it is predicted to gain under 4 meV more in the first or 8 meV in the second, and that gain is counted. One that runs out of steps may have up to 50 meV left. The size correction (after Kumagai and Oba) uses a static permittivity of 7.2 to 10.6 by axis.", "Each charge's spin was chosen at a k-point that splits degenerate levels, and in PBEsol unless another came close there, so a higher one may be the true one. Only its likeliest places were calculated, so a lower one may have been missed. Only the nearest neighbours are listed, so longer bonds may be left out.", "The remaining notes are on the crystal's structure and ground state.", "A real form can lie above another if it is made at high pressure or temperature. DFT can also misrank two forms, as r²SCAN puts rutile above anatase, and hcp Co above bcc.", "The gap in r²SCAN is typically 20 to 30% too narrow, by our tests."], "caution": "Some of these results are doubtful; see the notes after them.", "structure": {"cell": {"a": 5.933, "b": 7.663, "c": 5.004}, "sites": [["Mg", "4a", 0, 0, 0], ["Se", "4c", 0.0224, 0.25, 0.4819], ["O", "4c", 0.0691, 0.25, 0.8208], ["O", "8d", 0.1825, 0.0787, 0.3619]], "relaxed_in": "r²SCAN", "starting_structure": "a calculated one from the Materials Project"}, "values": {"host_band_gap_eV": 5.61, "stable_charges": [0, -1, -2], "further_charges_may_be_stable": true, "transition_levels": [{"charges": "0/-1", "above_valence_band_eV": 2.75, "below_conduction_band_eV": 2.87}, {"charges": "-1/-2", "above_valence_band_eV": 3.29, "below_conduction_band_eV": 2.32}]}, "ground_state": {"method": "r²SCAN", "program": "our DFT code", "energy_above_hull_meV_per_atom": 37, "magnetic_order": "none"}, "notes_on_the_results": {"notes": ["VASP then ran HSE06 on five of the defect's structures and on the perfect cell, with the atoms held. Those are the states that were stable in r²SCAN or might become so, and the hybrid hasn't tested any other charge. The valence-band top is the perfect cell's highest level, moved by r²SCAN's step from its k-point to the true top, and the gap of 5.6 eV is HSE06's by our DFT code.", "As the Fermi level rises through the gap, the defect's charge goes from 0 to −1, then −2. (0/−1) lies 2.75 eV above the valence-band top and 2.87 eV below the conduction-band bottom. (−1/−2) lies 3.29 eV above the valence-band top and 2.32 eV below the conduction-band bottom. No positive state was found to be stable in the gap (though the crossing (+2/0) lies only 0.10 eV inside the valence band).", "Counting from the valence-band top, the study from r²SCAN's energies, in the same gap, has (+2/0) unsettled at 0.08 eV; (0/−1) unsettled at 2.23 eV; (−1/−2) at 3.60 eV. That study's energy at a charge of −1 isn't plain r²SCAN's, whose self-interaction tends to spread a carrier. The trapped hole's energy is taken from its orbital, as calculated in the same structure without that carrier.", "At a charge of −2, it has 1 Se at 1.64 Å and 2 Mg at 2.20 Å, and one O atom has moved 0.9 Å away from it. At a charge of −1, with one unpaired electron and 92% of the atoms' spin on three O and one Se, it has 1 Se at 1.64 Å, and one Se atom has moved 0.7 Å away from it. At a charge of 0, it has 1 O at 1.47 Å.", "At a charge of 0, HSE06 leaves a force of 1.3 eV/Å, net of any in the perfect cell, on an atom, so that state might gain up to some tenths of an eV by relaxing. With self-interaction taken out, the study in r²SCAN traps a hole 3.60 eV from the valence-band top, at a charge of −1. Methods can differ by half an eV or more on such a carrier, even on one structure.", "At a charge of +1, r²SCAN's own state would be stable. It is left out, since this method can't put a further hole's energy on the same footing as the trapped first one's, so the defect may well turn positive.", "HSE06 often makes so wide a gap too narrow, by a few tenths of an eV or, in the widest, by over 2 eV, so levels may lie further from one edge or both than is given, and one just inside the true gap may be missed.", "The remaining notes are on the crystal's structure and ground state.", "The crystal lies 37 meV per atom above another structure of this formula, one built by analogy with a form of NiSeO₃, in space group C2/c."]}, "run_times": {"this_property": ["Our DFT code, r²SCAN single point (20 atoms, 54 k-points): 10 s on 4 vCPUs (AMD EPYC).", "Our DFT code, HSE06 single point with band energies (20 atoms, 24 k-points, bands at 2 k-points): 53 s on 16 vCPUs (AMD EPYC).", "Our DFT code, r²SCAN single point with band energies (20 atoms, 96 k-points, bands at 4 k-points): 14 s on 4 vCPUs (AMD EPYC).", "Our DFT code, r²SCAN DFPT Γ-point phonons, permittivity and Born charges with their ground state (20 atoms, 54 k-points, further k-points of its own for the field's response): 34 s on 16 vCPUs (AMD EPYC).", "pydefect, finite-size charge corrections, 24 runs: 2 to 4 s each on 4 vCPUs, summing to 55 s.", "Its runs, timed or not, include those on the perfect crystal, and the semilocal search for the defect's structures."]}}